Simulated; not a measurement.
{"formula": "LiCoPO4", "space_group": "C2/c", "property": "relaxed structure and formation energy", "method": {"name": "r²SCAN+U (U = 2.3 eV on Co)", "program": "dft", "known_error": "On oxides and halides with a U in our tests, it missed measured formation enthalpies by 0.03 eV per atom and volumes by 1% on average. Its competing phases and elements may have used any of our builds. Put on one zero, their energies agreed within 0.13 meV per atom in nine of ten, but about one magnetic run in fifty ended in another state."}, "notes": ["A learned potential took the relaxation's first steps, and DFT finished it. No distortion of lower symmetry was looked for, except any that an order of spins or orbitals brings, so the crystal may be unstable against one.", "The hull is built from a list of measured and predicted phases of these elements, in the same method. Most of those were relaxed by a learned potential and then loosely by DFT, which in a few left the potential's cell as it was.", "The energies of the metals with a U, and of O₂, F₂ and Cl₂, each have a shift that is fitted to measured formation enthalpies.", "A label such as O1 counts that element's sites, in the structure's order.", "The formation energy is relative to bcc Li, Co's fitted energy, black P (measured enthalpies usually start from red P or else from white P, which lies higher) and O₂'s fitted energy.", "Its gap is called direct or indirect in the zone of the magnetic cell, which is twice as large as the crystal's primitive cell and folds its bands.", "In our tests on oxides, the gap in r²SCAN with a U missed measured ones by 0.5 eV on average, and was about as often too wide as too narrow.", "r²SCAN+U can choose the wrong magnetic order, or give one to a crystal that really has none.", "With a U, an order of the d orbitals can distort a crystal far more than it really does."], "caution": "Some of these results are doubtful; see the notes after them.", "values": {"formation_energy_eV_per_atom": -2.281, "energy_above_hull_meV_per_atom": 0, "band_gap_eV": 3.44, "gap_is_direct": true, "least_direct_gap_eV": 3.44, "density_g_per_cm3": 3.89, "volume_Å3_per_atom": 9.82, "magnetic_order": "antiferromagnetic", "kind_of_order_is_decided_in_this_method": true, "net_moment_μB_per_formula_unit": 0.0, "dimensions_of_bonding": 3, "is_polar": false, "nearest_neighbours_Å": {"P–O": 1.52, "Li–O": 1.95, "Co–O": 2.04}, "neighbours": {"Li": "4 O (2 at 1.95 and 2 at 2.07 Å) [LiO₄, with angles of 74, 106 and 140°]", "Co": "6 O (2 at 2.04, 2 at 2.15 and 2 at 2.17 Å) [CoO₆ octahedron, angles 87 to 93°]", "P": "4 O (2 at 1.52 and 2 at 1.56 Å)", "O1": "1 P at 1.52 Å, 1 Li at 1.95 Å and 1 Co at 2.04 Å", "O2": "1 P at 1.56 Å, 1 Li at 2.07 Å and 2 Co at 2.15 and 2.17 Å"}, "shortest_distances_of_other_pairs_Å": {"Co–Co": 3.09, "Li–Co": 3.1}, "lowest_mixture_of_other_formulas": [{"formula": "Co3(PO4)2", "space_group": "P2_1/c", "share_of_atoms": 0.619, "formation_energy_eV_per_atom": -2.041, "structure_is_from": "the Materials Project"}, {"formula": "Li3PO4", "space_group": "Pmn2_1", "share_of_atoms": 0.381, "formation_energy_eV_per_atom": -2.662, "structure_is_from": "the Materials Project"}], "energy_above_that_mixture_meV_per_atom": -4}, "measured": ["Measured on LiCoPO4 (Pnma): optical gap 4.6 eV (powder, main absorption edge in diffuse reflectance).", "Measured on LiCoPO4 (olivine, orthorhombic, Pnma): saturation moment per atom 0.5143 μB (along b, pulsed-field magnetization).", "Measured on LiCoPO4 (Pnma): volume 10.15 Å³/atom (243 K, diffraction).", "Measured on LiCoPO4 (Pnma): volume 10.09 Å³/atom (298 K, diffraction)."], "structure": {"cell": {"a": 5.447, "b": 8.168, "c": 6.18, "beta": 90.32}, "sites": [["Li", "4e", 0, 0.3293, 0.25], ["Co", "4a", 0, 0, 0], ["P", "4e", 0, 0.6483, 0.25], ["O", "8f", 0, 0.2469, 0.5459], ["O", "8f", 0.228, 0.4681, 0.7507]], "relaxed_in": "r²SCAN+U (U = 2.3 eV on Co)", "before_relaxation": {"source": "a calculated one from the Materials Cloud three-dimensional crystals database, as copied in the data set Massive Atomic Diversity", "space_group": "Cmcm", "cell": {"a": 5.463, "b": 8.171, "c": 6.039}, "sites": [["Li", "4c", 0, 0.3312, 0.25], ["Co", "4a", 0, 0, 0], ["P", "4c", 0, 0.6499, 0.25], ["O", "8f", 0, 0.2434, 0.5407], ["O", "8g", 0.2278, 0.5312, 0.25]]}}, "notes_on_the_results": {"notes": ["The crystal's structure is within 0.1 Å of space group Cmcm.", "The crystal's relaxation began in space group Cmcm with 14 atoms in the primitive cell, and didn't keep that symmetry.", "Through its 4 O, Li shares an edge with 1 P, and corners with 6 Co and 2 P. Through its 6 O, Co shares edges with 2 Co, and corners with 6 Li and 6 P. Through its 4 O, P shares an edge with 1 Li, and corners with 2 Li and 6 Co.", "Another structure of this formula, a measured one (COD 1560576) in space group Pnma, lies 1 meV per atom below the crystal, which counts as a tie, and its volume is about 3% larger.", "Occupations of the d shells' natural orbitals, out of 1 for each spin, with U = 2.3 eV on Co: Co, majority 1.00 × 4, 0.99 and minority 1.00 × 2, 0.11, 0.09, 0.04.", "The electrons with a U may settle in several states, and this is the lowest that a search found in this cell. The orbitals with a U have less symmetry than the starting structure, and the atoms were free to follow."]}, "run_times": {"relaxation_and_ground_state": ["r²SCAN+U single point, 16 runs: from 6 s (14 atoms, 60 k-points, light settings) to 22 s (28 atoms, 30 k-points, spin-polarised, light settings) on 4 vCPUs (AMD EPYC), summing to 3.6 min.", "r²SCAN+U single point, 7 runs (spin-polarised, light settings): from 6 s (28 atoms, 36 k-points) to 20 s (28 atoms, 48 k-points) on 16 vCPUs, summing to 88 s.", "r²SCAN+U search for the lowest filling of the orbitals, 3 runs (spin-polarised, light settings): from 14 s (28 atoms, 12 k-points) to 2.4 min (14 atoms, 3×3×3 k-mesh) on 4 vCPUs (AMD EPYC), summing to 5.0 min.", "r²SCAN+U relaxation, 6 runs (spin-polarised): from 8 s (14 atoms, 60 k-points, 3 steps) to 25 s (28 atoms, 144 k-points, 4 steps) on 16 vCPUs, summing to 92 s.", "r²SCAN+U single point with band energies, 2 runs (28 atoms, 144 k-points, spin-polarised): 16 s (bands at 5 k-points) and 28 s (bands at 98 k-points) on 16 vCPUs (AMD EPYC).", "Together these used 94 vCPU-minutes."]}}